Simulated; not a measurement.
{"formula": "Ti6Rh5Pd", "space_group": "Immm", "property": "plasma frequency and Fermi velocity", "method": {"name": "r²SCAN", "program": "The DFT code and BoltzTraP2 26.3.1", "known_error": "In our tests on 28 metals, its plasma frequencies missed the measured ones by 13% in the median and were mostly too high, most of all in the magnets Fe and FeSn, at 1.7 and 2.6 times the measured."}, "notes": ["BoltzTraP2 interpolated the bands from 4864 irreducible k-points. The sums over the Fermi surface are at 300 K, without spin–orbit coupling. The plasma frequency is Drude's, unscreened. All electrons are taken to have one mean free path λ, which isn't calculated. Correlations that make electrons heavier are left out.", "These are the figures of the magnetic order that is given, and can change much with that order."], "caution": "The crystal's structure or ground state is in some doubt; see the notes after the results.", "values": {"plasma_frequency_eV": 4.23, "rms_fermi_velocity_1e5_m_per_s": 3.21, "resistivity_times_mean_free_path_1e-16_ohm_m2": 10.4, "lowest_plasma_frequency_eV": 3.71, "highest_plasma_frequency_eV": 5.03, "resistivity_times_mean_free_path_along_best_axis_1e-16_ohm_m2": 7.21, "resistivity_times_mean_free_path_along_worst_axis_1e-16_ohm_m2": 14.2}, "structure": {"cell": {"a": 4.139, "b": 6.946, "c": 12.395}, "sites": [["Ti", "4g", 0, 0.2421, 0], ["Ti", "8l", 0, 0.2533, 0.3317], ["Rh", "2b", 0, 0.5, 0.5], ["Rh", "4i", 0, 0, 0.1691], ["Rh", "4j", 0.5, 0, 0.3373], ["Pd", "2c", 0.5, 0.5, 0]], "relaxed_in": "r²SCAN", "starting_structure": "a calculated one from the Alexandria database"}, "ground_state": {"method": "r²SCAN", "program": "dft", "energy_above_hull_meV_per_atom": 34, "magnetic_order": "antiferromagnetic"}, "notes_on_the_results": {"notes": ["The plasma frequency is 5.03 eV along b, 3.82 along a and 3.71 along c, with a root mean square of 4.23. On their own k-mesh, these sums have 0.98 states per eV and atom at the Fermi level.", "The resistivity times λ is 7.21 × 10⁻¹⁶ Ω m² along b, 12.5 along a and 14.2 along c, with a harmonic mean of 10.4.", "The remaining notes are on the crystal's structure and ground state.", "Only some starts reach its moments, and DFT often gives such a metal moments that the real one lacks, so this one's may not be real."]}, "run_times": {"this_property": ["r²SCAN single point with band energies, 45 runs (24 atoms, 240 k-points, spin-polarised): from 61 s (bands at 48 k-points) to 2.6 min (bands at 244 k-points) on 16 vCPUs (AMD EPYC), summing to 92 min.", "BoltzTraP2, band interpolation and Boltzmann transport, 5 runs (24 atoms): from 8 s (36 bands, 48 irreducible k-points) to 24 s (38 bands, 1,820 irreducible k-points) on 4 vCPUs, summing to 74 s.", "BoltzTraP2, band interpolation and Boltzmann transport (24 atoms, 38 bands, 4,864 irreducible k-points): 1.8 min on 32 vCPUs (AMD EPYC).", "Together these used 26 vCPU-hours."]}}